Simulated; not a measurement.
{"formula": "ZrAuIn", "space_group": "F-43m", "property": "point defect", "of": {"defect": "In vacancy"}, "method": {"name": "HSE06 supercell at one k-point, with the atoms held where r²SCAN left them after a search in PBEsol, and corrected for its size", "program": "VASP 6.6.1, with our DFT code for the band gap and the permittivities, and pydefect 0.10.1 for the correction"}, "notes": ["Each charge's spin was chosen at a k-point that splits degenerate levels, and in PBEsol unless another came close there, so a higher one may be the true one.", "The remaining notes are on the crystal's structure and ground state.", "In an intermetallic compound, boride, carbide or silicide of a transition metal, the gap in r²SCAN can be too wide as well as too narrow.", "With spin–orbit coupling a gap in r²SCAN is usually too narrow, so it needn't be nearer the real one than the gap without."], "caution": "Some of these results are doubtful; see the notes after them.", "values": {"host_band_gap_eV": 0.68, "stable_charges": null, "transition_levels": [{"charges": "+2/+1", "above_valence_band_eV": 0.22, "below_conduction_band_eV": 0.46}, {"charges": "+1/0", "above_valence_band_eV": 0.33, "below_conduction_band_eV": 0.35}, {"charges": "0/-1", "above_valence_band_eV": 0.52, "below_conduction_band_eV": 0.16}]}, "structure": {"cell": {"a": 6.467}, "sites": [["Zr", "4a", 0, 0, 0], ["Au", "4c", 0.25, 0.25, 0.25], ["In", "4b", 0.5, 0.5, 0.5]], "relaxed_in": "r²SCAN", "starting_structure": "a calculated one from the Materials Project"}, "ground_state": {"method": "r²SCAN", "program": "our DFT code", "energy_above_hull_meV_per_atom": 0, "magnetic_order": "none"}, "notes_on_the_results": {"notes": ["Charges from +3 to −3 were calculated, in a supercell of 48 atoms whose images lie 11.2 Å apart. There, at one mean-value k-point, away from Γ, VASP relaxed 17 defect structures with PBEsol, and then, with r²SCAN, the best at each charge that the defect held. A relaxation stops, often at its first step in the second functional, once it is predicted to gain under 4 meV more in the first or 8 meV in the second, and that gain is counted. One that runs out of steps may have up to 50 meV left. The size correction (after Kumagai and Oba) uses a static permittivity of 24.", "VASP then ran HSE06 on five of the defect's structures and on the perfect cell, with the atoms held. Those are the states that were stable in r²SCAN or might become so, and the hybrid hasn't tested any other charge. The valence-band top is the perfect cell's highest level, moved by r²SCAN's step from its k-point to the true top, and the gap of 0.7 eV is HSE06's by our DFT code. These values leave out spin–orbit coupling, which narrows the ground state's gap by 0.12 eV.", "The study in r²SCAN has these doubts. A separate search, for the crystal's doping limits, found this defect lower, with a formation energy at the valence-band top of 4.95 eV at a charge of −3. So which charges are stable isn't settled, nor is any level or energy that this undercuts. The hybrid ran only on its structures, so a level beside a charge of −3 isn't settled here either.", "A charge of +3 isn't counted, since its last carriers are probably the band's own, which only so small a cell holds near the defect.", "As the Fermi level rises through the gap, the defect's charge seems to go from +3 to +2, then +1, then 0, then −1. (+3/+2) isn't settled, and came out 0.05 eV above the valence-band top and 0.63 eV below the conduction-band bottom. (+2/+1) lies 0.22 eV above the valence-band top and 0.46 eV below the conduction-band bottom. (+1/0) lies 0.33 eV above the valence-band top and 0.35 eV below the conduction-band bottom. (0/−1) lies 0.52 eV above the valence-band top and 0.16 eV below the conduction-band bottom.", "Counting from the valence-band top, the study from r²SCAN's energies, in the same gap, has (+2/+1) at 0.21 eV; (+1/0) at 0.39 eV; (0/−1) at 0.52 eV.", "At a charge of +1, its 4 nearest Au (at first 2.80 Å away) move about 0.05 Å inwards, and its 6 nearest Zr (at first 3.23 Å away) move by under 0.05 Å on average. At a charge of 0, with three unpaired electrons and 59% of the atoms' spin on six Zr, its 4 nearest Au (at first 2.80 Å away) move about 0.05 Å inwards, and its 6 nearest Zr (at first 3.23 Å away) move about 0.05 Å inwards. At a charge of +2, with one unpaired electron and 63% of the atoms' spin on six Zr, its 4 nearest Au (at first 2.80 Å away) move about 0.05 Å inwards, and its 6 nearest Zr (at first 3.23 Å away) move about 0.05 Å outwards. At a charge of −1, with two unpaired electrons and 57% of the atoms' spin on six Zr, its 4 nearest Au (at first 2.80 Å away) move by under 0.05 Å on average, and its 6 nearest Zr (at first 3.23 Å away) move about 0.05 Å inwards. At a charge of +3, its 4 nearest Au (at first 2.80 Å away) move about 0.05 Å inwards, and its 6 nearest Zr (at first 3.23 Å away) move about 0.05 Å outwards.", "That near the valence-band top, and at so high a charge, (+3/+2) and (+2/+1) may not lie in the gap at all, given the error of the correction for the cell's size.", "In r²SCAN another spin lay about as low at a charge of +1. The hybrid wasn't run with that spin, so such a charge may be more stable than it seems here.", "The charges +1 and 0 are stable by 0.10 eV at most, which is within this method's error, so they may not all be stable."], "on_the_method": {"known_error": "This sort of defect wasn't checked systematically, but donors' levels deeper than 0.1 eV were 0.3 eV from measured ones on average, and anion vacancies' 0.5 eV."}}, "run_times": {"this_property": ["Our DFT code, r²SCAN single point (3 atoms, 5×5×5 k-mesh): 4 s on 4 vCPUs (AMD EPYC).", "Our DFT code, HSE06 single point with band energies (3 atoms, 6×6×6 k-mesh, bands at 1 k-point): 14 s on 16 vCPUs (AMD EPYC).", "Our DFT code, r²SCAN single point with band energies (3 atoms, 7×7×7 k-mesh, bands at 4 k-points): 5 s on 4 vCPUs (AMD EPYC).", "Our DFT code, r²SCAN DFPT Γ-point phonons, permittivity and Born charges with their ground state (3 atoms, 8×8×8 k-mesh, further k-points of its own for the field's response): 15 s on 4 vCPUs (Intel Xeon 6975P-C).", "pydefect, finite-size charge corrections, 25 runs: 2 to 3 s each on 4 vCPUs, summing to 56 s.", "Its runs, timed or not, include those on the perfect crystal, and the semilocal search for the defect's structures."]}}